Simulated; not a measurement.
{"formula": "LiYF4", "space_group": "I4_1/a", "property": "relaxed structure and ground state", "method": {"name": "PBEsol", "program": "VASP 6.6.1", "in_general": "The crystal is relaxed with density functional theory in VASP, a plane-wave PAW code, using PBEsol, a GGA functional, with spin. DFT starts from a learned potential's guess (PET-MAD or PET-OMat) where that lies near the starting structure, and from the starting structure too where the guess goes far. A few collinear magnetic orders are tried wherever a moment survives, and the relaxation keeps the starting symmetry unless such an order lowers it. All this is at 0 K, for perfectly ordered crystals, without zero-point energy, spin–orbit coupling, a Hubbard U or long-range dispersion forces. VASP gives the energies, forces and stresses, and our own optimiser moves the atoms and the cell, with the stress corrected for the finite cutoff."}, "values": {"volume_Å3_per_atom": 11.85, "density_g_per_cm3": 4.01, "formation_energy_eV_per_atom": -3.782, "band_gap_eV": 7.99, "least_direct_gap_eV": 8.02, "magnetic_order": "none"}, "structure": {"origin_choice": 2, "cell": {"a": 5.163, "c": 10.673}, "sites": [["Li", "4a", 0, 0.25, 0.125], ["Y", "4b", 0, 0.25, 0.625], ["F", "16f", 0.1655, 0.0317, 0.7937]], "relaxed_in": "PBEsol", "starting_structure": "a measured one from the Crystallography Open Database", "before_relaxation": {"space_group": "I4_1/a", "origin_choice": 2, "cell": {"a": 5.164, "c": 10.741}, "sites": [["Li", "4a", 0, 0.25, 0.125], ["Y", "4b", 0, 0.25, 0.625], ["F", "16f", 0.1645, 0.0317, 0.7937]]}}, "measured": ["Measured at an unlisted temperature: a = 5.164 Å and c = 10.741 Å (Garcia and Ryan, Acta Crystallographica C, 1993; COD 2001129). The relaxed volume is 0.7% smaller. In the measured cell, the relaxed fractional coordinates put every atom within 0.01 Å of its measured place."], "notes_on_the_results": {"notes": ["Relaxed LiYF₄: space group I4_1/a, 12 atoms in the primitive cell, 11.85 Å³ per atom, 4.01 g/cm³", "Neighbours: Li has 4 F at 1.90 Å [LiF₄ tetrahedron, angles 102 to 126°]. Y has 8 F (4 at 2.24 and 4 at 2.29 Å) [YF₈ triangular dodecahedron]. F has 1 Li at 1.90 Å and 2 Y at 2.24 and 2.29 Å. The shortest Li–Y distance is 3.65 Å, Li–Li 3.71 Å and Y–Y 3.71 Å.", "Formation energy: −3.782 eV per atom, from bcc Li (space group Im-3m), hcp Y (space group P6_3/mmc) and F₂ molecules.", "Magnetism: no moments survive from a start with parallel spins.", "Band gap (PBEsol): 7.99 eV, indirect, from the zone-boundary point k = (0, 0, 1) to Γ. The least direct gap is 8.02 eV, at Γ. Here k is in the reciprocal axes of the conventional cell."]}, "run_times": {"this_calculation": ["VASP, PBEsol single point, 2 runs (12 atoms): 19 s (32 k-points, spin-polarised, light settings) and 44 s (128 k-points) on 16 vCPUs (AMD EPYC).", "The learned potential PET-OMat, finite-difference Hessian to precondition DFT's relaxation (12 atoms): 10 s on 4 vCPUs (AMD EPYC).", "VASP, PBEsol relaxation (12 atoms, 32 k-points, 3 steps): 39 s on 16 vCPUs (Intel Xeon).", "VASP, PBEsol single point with band energies (12 atoms, 75 k-points, bands at 86 k-points): 65 s on 16 vCPUs (AMD EPYC).", "Together these used 45 vCPU-minutes."]}}